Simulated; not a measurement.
{"stack_from_the_bottom_up": "MoSi2(110) | 4 atomic planes of Ru(0001) | MoSi2(110)", "subject": "The electrical resistance and the adhesion of a thin crystalline layer between two conductors, as at the floor of a via in a chip's wiring.", "series": ["Conductors on both sides of 4 atomic planes of Ru(0001) (what changes is the conductor, and with it the match of the lattices)", "Liners between two crystals of MoSi2(110) (what changes is the liner, which is one sheet, a film of about 1 nm, or a few such films)"], "method": {"structure": "Plane-wave PAW r²SCAN in our DFT code, at 0 K, with a smooth cutoff centred on 450 eV and no spin–orbit coupling. The slab has 42 atoms and 18 Å², with vacuum beyond it and a dipole correction. Its crystals share one plane lattice, at which each bulk was relaxed along the normal. Each lead's outer planes keep that bulk's spacing, and the upper ones move as one block. The rest was relaxed with 44 k-points in the plane and 0.2 eV of Gaussian smearing, without spin.", "search": "The learned potentials PET-MAD-XS and PET-MAD proposed forms, in 450 relaxations and short anneals. Those varied each crystal's translation and twin, and the number of each lead's atoms at its face (by whole formula units), which come from or go to its bulk. 2 of 2 independent searches ended within 0.01 J/m² of PET-MAD's lowest. r²SCAN relaxed 6 forms, and the lowest that kept both leads' crystals whole is given. The faces, their terminations and orientation, and the repeat were chosen, and not searched. The interfaces were kept sharp, so mixing and reaction weren't tried.", "resistance": "Landauer transmission at zero bias between two semi-infinite perfect crystals, from plane-wave PAW DFT in our DFT code, in r²SCAN, PBEsol and LAK (the meta-GGA of Lebeda, Aschebrock and Kümmel), all on one structure. The junction's potential comes from a slab of 72 atoms, with about 15 Å or more of each crystal, k-points that span 38 Å or more, a Gaussian smearing of 0.1 eV and no search for lower electronic states. Each crystal's potential comes from a bulk run of its own. The plane waves fade out smoothly around 450 eV in r²SCAN, 360 eV in PBEsol and 570 eV in LAK. The conductance per area, G, is averaged over the electrons' energies at 300 K, with the atoms at rest, and is summed over 1,827 inequivalent k-points in r²SCAN, which the program refined. With G₁ and G₂ the perfect crystals' ballistic conductances, the specific resistance is 1/G − (1/G₁ + 1/G₂)/2, a formula that takes the arriving electrons' directions to be randomised. 1 fΩ m² is 10⁻¹⁵ Ω m².", "adhesion": "The work of adhesion parts two materials. A bare lead is left with a perfect, pure face, for which any atoms come from or go to its bulk, and a film stays on its other side. The stack has the same layers from both ends, so only its upper side was parted. Each half keeps the stack's plane lattice, and was shaken and relaxed by r²SCAN, with no search for reconstructions. The energies are single points with 96 k-points and 0.15 eV of smearing, extrapolated to none, each with a search for lower electronic states, which tries other magnetic orders in r²SCAN only. PBEsol and RPBE use r²SCAN's structures, scaled evenly to their own mean volume of the two leads."}, "checks_and_errors": {"resistance": "This method missed its lab check. On sharp joins of 27 pairs of elemental metals, the main method differed from the resistances measured in cold, mostly sputtered multilayers by a factor of 1.8 on average, with 16 too high, and several off by over threefold. A magnet counted by a quarter of the sum of its two spins' resistances. Without the 4 pairs that mix most in those samples the mean factor was 1.6. Where two pairs' measurements differ by over 75%, it ordered them rightly 83% of the time. Through a layer of h-BN it was many orders of magnitude under the one measurement, whose transferred sheet may not have been in clean contact. We found no usable measurement for a conducting liner, a residue or a compound's join. As a second code, SIESTA with TBtrans repeated 88 of our smaller junctions in PBEsol, on the same structures and by the same formula. Of those, 53 had a liner or residue, and 81 were drawn at random. It gave no result on 2 more. It hadn't finished 2 more. Our DFT code's whole resistance differed from SIESTA's by a median 1.9%, and by at most 17%.", "adhesion": "Works of adhesion missed our lab check, on 12 similar pairs, nearly all with Cu. Clean cells at 0 K differed from the measurements, most of which were made hot, by 99% of their size on average (10 too high).", "our_tests_of_these_stacks": "In 12 stacks, longer leads with refined k-points moved the resistance by under 4%, but by 9% through graphene. In eight, denser k-points moved the work by under 1%. Relaxing 4 Å more of each lead moved the work by up to 3%, and the resistance by up to 4% in six joins and by 5, 9 and 21% through three crystalline films. In 11 such stacks drawn at random, a search of twice the effort from another seed found a form over 0.01 J/m² lower once, by 0.08 J/m². The match matters more: Mo(001) | TiN(001) | Mo(001) had about three times the resistance and twice the adhesion with Mo[100] along TiN[110], atom for atom, as with their cube axes aligned, at 8:9 cells. ", "limits": "The film has no vacancies or grain boundaries, and its atoms are at rest, so it lacks a real film's own resistivity, and its resistance needn't rise with its thickness. A real liner is often amorphous, off its formula or oxidised. A small repeat has no widely spaced misfit dislocations, and fixes the crystals' orientation and strain."}, "layers_in_r²SCAN": {"lower MoSi2": {"crystal": "C11b", "surface_cells": 1, "principal_strains_in_the_plane_percent": [1.3, 1.1], "strain_along_the_normal_percent": -0.4}, "Ru": {"crystal": "hcp", "surface_cells": 3, "principal_strains_in_the_plane_percent": [-2.2, -2.4], "height_from_its_lowest_atom_to_its_highest_A": 7.09, "mean_and_largest_distance_of_an_atom_from_its_crystal's_site_A": [0.09, 0.32], "least_angle_between_its_closest_rows_and_those_of_the_crystal_below_deg": 0}, "upper MoSi2": {"crystal": "C11b", "surface_cells": 1, "principal_strains_in_the_plane_percent": [1.3, 1.1], "strain_along_the_normal_percent": -0.4, "least_angle_between_its_closest_rows_and_those_of_the_crystal_below_deg": 0}, "atoms_added_to_the_lower_and_the_upper_lead's_perfect_face": [0, 0]}, "resistance": {"by_method": {"r²SCAN": {"specific_resistance_fOhm_m2": 22.1, "conductance_per_fOhm_m2": 0.03252, "perfect_crystal's_ballistic_conductance_per_fOhm_m2": 0.115, "percent_of_channels_reflected": 71.8, "program's_estimate_of_the_k_sum's_error_in_the_conductance_percent": 1.0}, "PBEsol": {"specific_resistance_fOhm_m2": 21.3, "conductance_per_fOhm_m2": 0.03403, "perfect_crystal's_ballistic_conductance_per_fOhm_m2": 0.123, "percent_of_channels_reflected": 72.3, "program's_estimate_of_the_k_sum's_error_in_the_conductance_percent": 1.0}, "LAK": {"specific_resistance_fOhm_m2": 24.5, "conductance_per_fOhm_m2": 0.02951, "perfect_crystal's_ballistic_conductance_per_fOhm_m2": 0.106, "percent_of_channels_reflected": 72.2, "program's_estimate_of_the_k_sum's_error_in_the_conductance_percent": 1.0}}, "range_across_methods_as_percent_of_their_mean": 14.2, "what_it_adds_to_a_via_of_10_by_10_nm_in_r²SCAN_ohm": 221}, "adhesion": {"Ru | upper MoSi2": {"work_of_adhesion_J_m2": {"r²SCAN": 4.55, "PBEsol": 4.87, "RPBE": 3.91}, "work_functions_of_the_parted_faces_in_r²SCAN_eV": {"lower half": 5.07, "upper half": 4.14}}}, "with_copper_for_comparison": {"Cu(111) | 4 atomic planes of Ru(0001) | Cu(111)": {"specific_resistance_fOhm_m2": {"r²SCAN": 1.09, "PBEsol": 1.11, "LAK": 1.06}, "work_of_adhesion_J_m2": {"r²SCAN": 3.29, "PBEsol": 3.53, "RPBE": 2.54}}}, "bonds_and_charges_in_r²SCAN": {"lower MoSi2 | Ru": {"spacing_of_the_two_first_layers_A": 2.18, "their_ranges_of_heights_A": [0.07, 0.41], "pairs_of_the_two_materials": {"Si-Ru": {"shortest_A": 2.35, "within_3.07_A": {"per_nm2": 22.1, "mean_A": 2.49}}, "Mo-Ru": {"shortest_A": 2.7, "within_3.48_A": {"per_nm2": 22.1, "mean_A": 2.86}}}, "atoms_at_the_interface": {"lower MoSi2": {"Si": {"atoms": 2, "mean_bader_charge_e": 0.16}, "Mo": {"atoms": 1, "mean_bader_charge_e": 0.34}}, "Ru": {"Ru": {"atoms": 3, "mean_bader_charge_e": -0.23}}}}, "Ru | upper MoSi2": {"spacing_of_the_two_first_layers_A": 2.18, "their_ranges_of_heights_A": [0.39, 0.07], "pairs_of_the_two_materials": {"Ru-Si": {"shortest_A": 2.36, "within_3.07_A": {"per_nm2": 22.1, "mean_A": 2.49}}, "Ru-Mo": {"shortest_A": 2.69, "within_3.48_A": {"per_nm2": 22.1, "mean_A": 2.86}}}, "atoms_at_the_interface": {"Ru": {"Ru": {"atoms": 3, "mean_bader_charge_e": -0.22}}, "upper MoSi2": {"Si": {"atoms": 2, "mean_bader_charge_e": 0.15}, "Mo": {"atoms": 1, "mean_bader_charge_e": 0.34}}}}, "the leads' deeper relaxed planes": {"lower MoSi2": {"Si": {"atoms": 4, "mean_bader_charge_e": -0.1}, "Mo": {"atoms": 2, "mean_bader_charge_e": 0.2}}, "upper MoSi2": {"Si": {"atoms": 4, "mean_bader_charge_e": -0.1}, "Mo": {"atoms": 2, "mean_bader_charge_e": 0.2}}}, "net_bader_charge_e_per_nm2": {"lower MoSi2": 3.7, "Ru": -7.3, "upper MoSi2": 3.6}}, "notes": ["In r²SCAN, PBEsol and LAK: a crystal has few channels. "], "structure": {"about": "The relaxed slab. Its first 6 atoms and its next 6 are perfect crystal, which the lower and the upper lead continue.", "cell_A": [[4.5729, 0.0, 0.0], [2.2793, 3.9643, 0.0], [0.0, 0.0, 43.0]], "atoms_A": [["Si", 2.301, 1.331, 8.755], ["Si", 4.552, 2.633, 8.755], ["Mo", 0.0, 0.0, 8.755], ["Si", 5.727, 3.313, 6.5], ["Si", 1.126, 0.651, 6.5], ["Mo", 3.426, 1.982, 6.5], ["Mo", 4.942, 2.013, 33.184], ["Si", 2.669, 3.344, 33.184], ["Si", 2.641, 0.682, 33.184], ["Mo", 1.516, 0.031, 35.439], ["Si", 3.816, 1.362, 35.439], ["Si", 6.067, 2.664, 35.439], ["Si", 5.772, 3.24, 15.528], ["Si", 1.079, 0.724, 15.532], ["Mo", 3.423, 1.98, 15.458], ["Si", 2.296, 1.324, 13.27], ["Si", 4.557, 2.639, 13.268], ["Mo", 0.0, -0.001, 13.26], ["Si", 5.726, 3.311, 11.011], ["Si", 1.127, 0.652, 11.011], ["Mo", 3.427, 1.982, 11.001], ["Ru", 2.288, 0.003, 17.418], ["Ru", 4.56, 1.342, 17.83], ["Ru", 2.298, 2.64, 17.825], ["Ru", 3.829, 0.034, 19.923], ["Ru", 1.549, 1.352, 19.909], ["Ru", 3.83, 2.673, 19.894], ["Ru", 2.304, 0.028, 22.022], ["Ru", 4.585, 1.338, 22.06], ["Ru", 2.292, 2.679, 22.051], ["Ru", 3.818, 0.036, 24.509], ["Ru", 1.525, 1.338, 24.123], ["Ru", 3.807, 2.686, 24.121], ["Si", 1.531, 2.592, 26.409], ["Si", 3.773, 1.437, 26.409], ["Mo", 1.518, 0.029, 26.478], ["Si", 2.649, 0.684, 28.672], ["Si", 2.663, 3.343, 28.668], ["Mo", 4.941, 2.012, 28.678], ["Si", 6.069, 2.664, 30.928], ["Si", 3.815, 1.363, 30.928], ["Mo", 1.516, 0.032, 30.937]]}, "run_times": ["r²SCAN relaxation of a bulk crystal, in our DFT code (3 atoms): 11 s on 16 vCPUs (AMD EPYC).", "r²SCAN relaxation of a bulk crystal, in our DFT code (2 atoms): 7 s on 8 vCPUs (AMD EPYC).", "r²SCAN relaxation of the bulk crystals on their common plane lattice, in our DFT code (3 atoms): 54 s on 16 vCPUs (AMD EPYC).", "search for the stack's forms with the learned potentials PET-MAD-XS and PET-MAD, 2 runs (42 atoms): 130 to 195 s each on 16 vCPUs (AMD EPYC).", "r²SCAN relaxation of the stack, in our DFT code, 6 runs (42 atoms): 87 to 292 s each on 16 vCPUs (AMD EPYC, Intel Xeon).", "r²SCAN single point, in our DFT code (42 atoms): 27 s on one H200.", "r²SCAN relaxation of one of the parted halves, in our DFT code, 2 runs (15 to 27 atoms): 16 to 42 s each on 16 vCPUs (AMD EPYC).", "r²SCAN single point, in our DFT code, 2 runs (15 to 27 atoms): 96 to 342 s each on 16 vCPUs (AMD EPYC).", "PBEsol relaxation of a bulk crystal, in our DFT code (3 atoms): 13 s on 16 vCPUs (AMD EPYC).", "PBEsol single point, in our DFT code, 2 runs (15 to 27 atoms): 81 to 127 s each on 16 vCPUs (AMD EPYC).", "RPBE relaxation of a bulk crystal, in our DFT code (3 atoms): 14 s on 16 vCPUs (AMD EPYC).", "RPBE single point, in our DFT code, 2 runs (15 to 27 atoms): 72 to 109 s each on 16 vCPUs (AMD EPYC).", "PBEsol single point, in our DFT code (42 atoms): 14 s on one H200.", "RPBE single point, in our DFT code (42 atoms): 22 s on one H200.", "r²SCAN transmission in our DFT code, 2 runs (72 atoms): 228 to 908 s each on 16 vCPUs (AMD EPYC).", "PBEsol transmission in our DFT code, 2 runs (72 atoms): 262 to 983 s each on 16 vCPUs (AMD EPYC).", "LAK transmission in our DFT code, 2 runs (72 atoms): 383 to 1,428 s each on 16 vCPUs (AMD EPYC)."]}